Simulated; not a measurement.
{"formula": "Sr2NF", "space_group": "Fd-3m", "property": "point defect", "of": {"defect": "S on F's site"}, "method": {"name": "HSE06 supercell at one k-point, with the atoms held where r²SCAN left them after a search in PBEsol, and corrected for its size", "program": "VASP 6.6.1, with our DFT code for the band gap and the permittivities, and pydefect 0.10.1 for the correction", "known_error": "Only two deep acceptors' levels were checked, which were 0.06 and 0.13 eV deeper than measured; it binds localised holes less deeply than our study in r²SCAN, by up to 2 eV in the widest gaps."}, "notes": ["Charges from +1 to −1 were calculated, in a supercell of 64 atoms whose images lie 10.6 Å apart. There, at one mean-value k-point, away from Γ, VASP relaxed six defect structures with PBEsol, and then, with r²SCAN, the best at each charge that the defect held. A relaxation stops, often at its first step in the second functional, once it is predicted to gain under 4 meV more in the first or 8 meV in the second, and that gain is counted. One that runs out of steps may have up to 50 meV left. The size correction (after Kumagai and Oba) uses a static permittivity of 21.", "Only the nearest neighbours are listed, so longer bonds may be left out.", "The remaining notes are on the crystal's structure and ground state.", "The gap in r²SCAN is typically 20 to 30% too narrow, by our tests."], "caution": "Some of these results are doubtful; see the notes after them.", "values": {"host_band_gap_eV": 2.45, "stable_charges": [0, -1], "further_charges_may_be_stable": true, "transition_levels": [{"charges": "0/-1", "above_valence_band_eV": 0.57, "below_conduction_band_eV": 1.87}]}, "structure": {"origin_choice": 2, "cell": {"a": 10.644}, "sites": [["Sr", "32e", 0.2411, 0.2411, 0.2411], ["N", "16c", 0, 0, 0], ["F", "16d", 0.5, 0.5, 0.5]], "relaxed_in": "r²SCAN", "starting_structure": "a calculated one from the Open Quantum Materials Database"}, "ground_state": {"method": "r²SCAN", "program": "our DFT code", "energy_above_hull_meV_per_atom": 0, "magnetic_order": "none"}, "notes_on_the_results": {"notes": ["VASP then ran HSE06 on two of the defect's structures and on the perfect cell, with the atoms held. Those are the states that were stable in r²SCAN or might become so, and the hybrid hasn't tested any other charge. The valence-band top is the perfect cell's highest level, moved by r²SCAN's step from its k-point to the true top, and the gap of 2.4 eV is HSE06's by our DFT code.", "As the Fermi level rises through the gap, the defect's charge goes from 0 to −1. (0/−1) lies 0.57 eV above the valence-band top and 1.87 eV below the conduction-band bottom. No positive state was found to be stable in the gap (but no starting structure put a second hole into the first one's distortion).", "Counting from the valence-band top, the study from r²SCAN's energies, in the same gap, has (0/−1) at 0.79 eV. That study's energy at a charge of 0 isn't plain r²SCAN's, whose self-interaction tends to spread a carrier. The trapped hole's energy is taken from its orbital, as calculated in the same structure without that carrier.", "At a charge of −1, it has 6 Sr at 2.83 Å, where F had 6 Sr at 2.76 Å. At a charge of 0, with one unpaired electron and 77% of the atoms' spin on one N, it has 6 Sr at 2.83 Å, where F had 6 Sr at 2.76 Å.", "With self-interaction taken out, the study in r²SCAN traps a hole 0.79 eV from the valence-band top, at a charge of 0. Methods can differ by half an eV or more on such a carrier, even on one structure.", "HSE06 often makes so wide a gap too narrow, by a few tenths of an eV or, in the widest, by over 2 eV, so levels may lie further from one edge or both than is given, and one just inside the true gap may be missed.", "Another form of this crystal is 2 meV per atom lower, so this one may be unstable to a distortion that this supercell can't hold."]}, "run_times": {"this_property": ["Our DFT code, r²SCAN single point (16 atoms, 3×3×3 k-mesh): 6 s on 4 vCPUs (AMD EPYC).", "Our DFT code, HSE06 single point with band energies (16 atoms, 3×3×3 k-mesh, bands at 2 k-points): 37 s on 16 vCPUs (AMD EPYC).", "Our DFT code, r²SCAN single point with band energies (16 atoms, 4×4×4 k-mesh, bands at 4 k-points): 9 s on 4 vCPUs (AMD EPYC).", "Our DFT code, r²SCAN DFPT Γ-point phonons, permittivity and Born charges with their ground state (16 atoms, 4×4×4 k-mesh, further k-points of its own for the field's response): 23 s on 16 vCPUs (AMD EPYC).", "pydefect, finite-size charge corrections, 11 runs: 2 to 4 s each on 4 vCPUs, summing to 27 s.", "Its runs, timed or not, include those on the perfect crystal, and the semilocal search for the defect's structures."]}}